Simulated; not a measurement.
{"formula": "Ba2CaMnN4", "space_group": "Pbca", "property": "magnetic moments under pressure", "method": {"name": "r²SCAN, from cells of slightly less and more volume with the shape and atoms relaxed, at 0 K", "program": "dft", "known_error": "In our tests of r²SCAN on three strongly magnetic metals, the net moment's fall with pressure was within 12% of the measured one in two of them, but three times too small in YFe₂, and in 29 crystals whose d ln m/d ln V was 1 or more, another meta-GGA found no magnetic order in half, and typically differed by a factor of two in the rest."}, "notes": ["The remaining notes are on the crystal's structure and ground state.", "r²SCAN can give a metal moments that are too large, or that the real one lacks, and can choose the wrong order."], "caution": "Some of these results are doubtful; see the notes after them.", "values": {"log_moment_slope_with_log_volume": 0.38, "hydrostatic_bulk_modulus_GPa": 69.1}, "structure": {"cell": {"a": 9.673, "b": 11.564, "c": 10.099}, "sites": [["Ba", "8c", 0.1155, 0.1436, 0.0346], ["Ba", "8c", 0.1887, 0.6169, 0.7405], ["Ca", "8c", 0.036, 0.6046, 0.1151], ["Mn", "8c", 0.2202, 0.6224, 0.4066], ["N", "8c", 0.0971, 0.534, 0.3342], ["N", "8c", 0.137, 0.7266, 0.502], ["N", "8c", 0.1735, 0.1906, 0.2952], ["N", "8c", 0.1735, 0.0374, 0.5058]], "relaxed_in": "r²SCAN", "starting_structure": "a guess, made by putting other elements into another crystal's structure, and relaxing or resizing it with learned potentials"}, "ground_state": {"method": "r²SCAN", "program": "dft", "energy_above_hull_meV_per_atom": 0, "magnetic_order": "ferromagnetic", "kind_of_order_is_decided_in_this_method": false}, "notes_on_the_results": {"notes": ["With 2% less and more volume (steps of 0.02 in ln V), and the shape and atoms relaxed, in the same magnetic order, the pressure changes by +1.45 and −1.31 GPa, which is a bulk modulus of 69.1 GPa. Each 1% of volume changes a by 0.37%, b by 0.35% and c by 0.28%.", "The integral of the spin density's size, which is 0.17 μB per atom, changes by −0.76% when squeezed and by +0.76% when stretched, so d ln m/d ln V is 0.38. The net moment doesn't change.", "Its elastic constants didn't settle whether the structure is mechanically stable, and these results are for it with its symmetry kept.", "The remaining notes are on the crystal's structure and ground state.", "The magnetic order is undecided, since the lowest states are too close to rank with confidence.", "The ground state's Fermi level lies about 0.5 eV above a gap of about 0.8 eV, with 8 electrons between them for every 64 atoms.", "Without a U, r²SCAN may turn an insulating nitride with moments into a metal: in our tests HSE06 opened a gap of over 0.3 eV in 12 of 40 such metals."]}, "run_times": {"this_property": ["r²SCAN relaxation in a fixed cell, 6 runs (64 atoms, 96 k-points, spin-polarised): from 84 s (1 step) to 8.6 min (5 steps) on 16 vCPUs, summing to 24 min."]}}